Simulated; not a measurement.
{"formula": "Ba2PdCu", "space_group": "P2_1/m", "property": "relaxed structure and formation energy", "method": {"name": "r²SCAN", "program": "our DFT code", "known_error": "On alloys and other crystals with few anions or none in our tests, it missed measured formation enthalpies by 0.05 eV per atom and volumes by 1.5% on average. Its competing phases and elements may have used any of our builds. Put on one zero, their energies agreed within 0.13 meV per atom in nine of ten, but about one magnetic run in fifty ended in another state."}, "notes": ["A learned potential took the relaxation's first steps, and DFT finished it. No distortion of lower symmetry was looked for, except any that an order of spins or orbitals brings, so the crystal may be unstable against one.", "The hull is built from a list of measured and predicted phases of these elements, in the same method. Most of those were relaxed by a learned potential and then loosely by DFT, which in a few left the potential's cell as it was.", "In our tests the cohesive energies of 22 transition metals missed by 0.4 eV per atom on average, and a compound carries its elements' errors in proportion.", "The states at the Fermi level are averaged over about 0.1 eV.", "A label such as Ba1 counts that element's sites, in the structure's order.", "The formation energy is relative to bcc Ba, fcc Pd (ferromagnetic in r²SCAN, unlike the real metal; the moments lower that metal by about 10 meV per Pd atom) and fcc Cu."], "caution": "Some of these results are doubtful; see the notes after them.", "values": {"formation_energy_eV_per_atom": -0.302, "energy_above_hull_meV_per_atom": 37, "cohesive_energy_eV_per_atom": 3.32, "band_gap_eV": 0.0, "states_at_fermi_level_per_eV_per_atom": 0.66, "unenhanced_sommerfeld_coefficient_mJ_per_K2_per_mol_of_atoms": 1.55, "density_g_per_cm3": 5.83, "volume_Å3_per_atom": 31.65, "magnetic_order": "none", "dimensions_of_bonding": 3, "is_polar": false, "nearest_neighbours_Å": {"Pd–Cu": 2.66, "Ba–Cu": 3.24}, "neighbours": {"Ba1": "3 Cu (1 at 3.25 and 2 at 3.39 Å), 4 Pd (1 at 3.27, 2 at 3.37 and 1 at 3.74 Å) and 6 Ba (2 at 4.07, 2 at 4.20 and 2 at 4.24 Å)", "Ba2": "4 Cu (1 at 3.24, 2 at 3.39 and 1 at 3.75 Å) and 3 Pd (1 at 3.25 and 2 at 3.36 Å)", "Pd": "2 Cu at 2.66 Å (120° apart) and 7 Ba at 3.25 to 3.74 Å", "Cu": "2 Pd at 2.66 Å (120° apart) and 7 Ba at 3.24 to 3.75 Å"}, "lowest_mixture_of_other_formulas": [{"formula": "Ba2Pd", "space_group": "R3m", "share_of_atoms": 0.75, "formation_energy_eV_per_atom": -0.452, "structure_is_from": "OQMD"}, {"formula": "Cu", "share_of_atoms": 0.25}], "energy_above_that_mixture_meV_per_atom": 37}, "structure": {"cell": {"a": 6.488, "b": 4.602, "c": 9.05, "beta": 110.44}, "sites": [["Ba", "2e", 0.2236, 0.25, 0.4331], ["Ba", "2e", 0.2282, 0.25, 0.9297], ["Pd", "2e", 0.6082, 0.25, 0.2773], ["Cu", "2e", 0.6119, 0.25, 0.7775]], "relaxed_in": "r²SCAN", "before_relaxation": {"source": "a guess, made by putting other elements into a known structure and scaling its cell", "space_group": "P2_1/m", "cell": {"a": 6.432, "b": 4.674, "c": 9.056, "beta": 110.67}, "sites": [["Ba", "2e", 0.218, 0.25, 0.4318], ["Ba", "2e", 0.2229, 0.25, 0.9287], ["Pd", "2e", 0.6238, 0.25, 0.2808], ["Cu", "2e", 0.6248, 0.25, 0.7808]]}}, "repeats": [{"of": "relaxation and ground state", "report": ["VASP relaxed Ba₂PdCu again in r²SCAN, from our DFT code's structure but with its own starting spins, with VASP's own PAW files and energies of the elements. Our DFT code's values are in brackets.", "It has space group P2_1/m, with a = 6.527 Å (6.488 Å), b = 4.597 Å (4.602 Å), c = 9.032 Å (9.050 Å), β = 110.39° (110.44°), and no atom shifted by more than 0.008 Å within the cell.", "Formation energy: −0.304 eV per atom (−0.302).", "Volume: 31.75 Å³ per atom (31.65).", "Gap: 0.00 eV (0.00)."], "run_times": {"this_calculation": ["The learned potential PET-OMat, finite-difference Hessian to precondition DFT's relaxation, 2 runs (8 atoms): 8 to 10 s each on 4 vCPUs (AMD EPYC)."]}}], "notes_on_the_results": {"notes": ["Another structure of this formula, one from Alexandria in space group R3m, lies 28 meV per atom below the crystal. That structure has a formation energy of −0.330 eV per atom and 37.0 Å³ per atom, and is listed with 4 atoms in its primitive cell. On its own mesh of k-points, that structure's gap is zero in r²SCAN.", "No lower state came from starting with parallel or opposed spins."]}, "run_times": {"relaxation_and_ground_state": ["The learned potential PET-MAD, first guess at the structure, which DFT may not use (8 atoms): 11 s on 4 vCPUs (AMD EPYC).", "Our DFT code, r²SCAN single point, 9 runs (8 atoms): from 15 s (120 k-points, light settings) to 44 s (120 k-points, spin-polarised, light settings) on 4 vCPUs (Intel Xeon), summing to 4.0 min.", "Our DFT code, r²SCAN single point, 3 runs: from 7 s (8 atoms, 336 k-points) to 13 s (16 atoms, 72 k-points, spin-polarised, light settings) on 16 vCPUs (AMD EPYC), summing to 32 s.", "Our DFT code, r²SCAN relaxation (8 atoms, 144 k-points, 5 steps): 10 s on 16 vCPUs (AMD EPYC).", "Our DFT code, r²SCAN single point with band energies (8 atoms, 200 k-points, bands at 272 k-points): 19 s on 16 vCPUs (Intel Xeon).", "Together these used 33 vCPU-minutes."]}}